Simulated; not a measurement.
{"material": "amorphous Ge₂₂Sb₂₀Te₄₈Se₁₀", "family": "selector and phase-change alloys", "design": {"base": "Te", "second": "Sb", "second_percent": 20, "third": "Ge", "third_percent": 22, "fourth": "Se", "fourth_percent": 10}, "nominal_atomic_percent": {"Ge": 22.0, "Sb": 20.0, "Se": 10.0, "Te": 48.0}, "method": "A learned potential (a NEP) cooled 6 melts of about 100 atoms (starting temperature 1200 K) at 0.7 to 2.1 K/ps, under 0.3 GPa, and another, PET-MAD, annealed them. r²SCAN+rVV10 then relaxed each glass's atoms and volume at 0 K. The melts were cooled under a load, which was chosen to bring six trial glasses near their measured densities. So fast a quench leaves more disorder than a real glass has, and the composition may really crystallise or unmix. VASP then calculated the cells in r²SCAN+rVV10 at one k-point, without spin. A cell counts as relaxed if no force is over 0.15 eV/Å. A learned potential proposes how the ions follow a strain or a field, and directions in which it slides are pinned. That can leave one cell's modulus a fifth too high. The moduli are Voigt's averages, an upper bound. Neighbours are counted within 0.4 Å of the sum of their covalent radii but not across four-membered rings, and their means are over the atoms. The mean bond length averages each kind of bond's median. The formation energy is from the elements' crystals and molecules, whose runs had their own cutoff and k-meshes, with no correction. The electrons' responses are plain r²SCAN's. The spectrum is of independent electrons on a finer mesh, with the empty bands raised by HSE06's shift. Tauc's line is fitted where α is 100,000 to 400,000 per cm. The index is at 1550 nm, from that spectrum alone. The index leaves out the defects' absorption, below the Tauc gap or under 0.25 eV in r²SCAN. A nearly gapless cell's index can be a fifth from the others'.", "check_against_measurements": {"summary": "Against measurements on chalcogenide films and glasses, this method's mean error, and its root-mean-square error in a change, were: density 3% low and 4% (32 cases, and 1 with no value); Young's modulus 14% low and 20% (32 cases); index 7% high and 11% (18 cases); dielectric constant κ 4% high and 24% (8 cases, and 2 with no value); Tauc gap 22% low and 29% (27 cases). Over amorphous materials of all sorts, they were 1% high and 2% for 50 bond lengths, and 1% high and 13% for 53 coordination numbers. Between like materials the Tauc gap did no better than predicting no change. There were too few cases to judge dielectric constant κ. No formation energy or thermal conductivity was compared.", "properties": {"density": {"bar": "met", "least_change_taken_as_resolved": "10%"}, "Young's modulus": {"bar": "missed, with an error in a change of 20%, against a bar of 13% and 44% for predicting no change", "least_change_taken_as_resolved": "22%"}, "refractive index": {"bar": "missed, with an error in a change of 11%, against a bar of 3.5% and 22% for predicting no change", "least_change_taken_as_resolved": "13%"}, "mean bond length": {"bar": "missed, with an error in a change of 2.7% among films, against a bar of 2% and 22% for predicting no change", "least_change_taken_as_resolved": "4%"}, "mean coordination number": {"bar": "missed, with an error in a change of 13% (15% among films), against a bar of 10% and 69% for predicting no change", "least_change_taken_as_resolved": "17%"}}, "failed": {"Tauc gap, between like materials": "an error in a change of 29%, against a bar of 9% and 24% for predicting no change"}}, "remarks": ["Tauc's line is fitted to the cells' mean r²SCAN spectrum of independent electrons, raised by that much, where α is 100,000 to 400,000 cm⁻¹."], "caution": "Some of these results are doubtful; see the notes after them.", "density_g_per_cm3": {"mean": 5.494, "standard_error": 0.027, "cells": 6}, "youngs_modulus_gpa": {"mean": 21.658, "standard_error": 0.545, "cells": 6}, "refractive_index": {"mean": 4.337, "standard_error": 0.081, "cells": 4}, "static_dielectric_constant": {"mean": 28.06, "standard_error": 1.134, "cells": 3}, "tauc_gap_ev": {"mean": 0.749, "standard_error": 0.021, "cells": 4}, "mean_coordination": {"mean": 2.72, "standard_error": 0.016, "cells": 6}, "mean_bond_length_angstrom": {"mean": 2.732, "standard_error": 0.006, "cells": 6}, "formation_energy_ev_per_atom": {"mean": -0.009, "standard_error": 0.004, "cells": 6}, "reuss_lower_bound_on_youngs_modulus_gpa": 19.127, "neighbours": {"Ge": {"Ge": {"number": 0.182, "median_distance_angstrom": 2.52}, "Sb": {"number": 0.182, "median_distance_angstrom": 2.742}, "Se": {"number": 0.561, "median_distance_angstrom": 2.42}, "Te": {"number": 2.568, "median_distance_angstrom": 2.676}}, "Sb": {"Ge": {"number": 0.2, "median_distance_angstrom": 2.742}, "Sb": {"number": 0.1, "median_distance_angstrom": 2.95}, "Se": {"number": 0.458, "median_distance_angstrom": 2.649}, "Te": {"number": 2.467, "median_distance_angstrom": 2.887}}, "Se": {"Ge": {"number": 1.233, "median_distance_angstrom": 2.42}, "Sb": {"number": 0.917, "median_distance_angstrom": 2.649}}, "Te": {"Ge": {"number": 1.177, "median_distance_angstrom": 2.676}, "Sb": {"number": 1.028, "median_distance_angstrom": 2.887}, "Te": {"number": 0.069, "median_distance_angstrom": 2.883}}}, "spectrum": {"note": "Near and below the gap it includes the defect states that so fast a quench leaves.", "photon_energy_ev": [0.2, 0.7, 1.2, 1.7, 2.2, 2.7, 3.2, 3.7], "epsilon_2": [0.0, 0.935, 6.06, 12.536, 16.19, 17.353, 16.236, 14.399]}, "notes_on_the_results": {"remarks": ["4 of the 6 melts showed Bragg peaks at first, and ended amorphous only when cooled again, faster.", "Cell 4 gave no response to a field. The electrons didn't reach self-consistency.", "Cell 3's response to a field is kept, but is doubtful. Its gap in r²SCAN is under 0.25 eV on the spectrum's finer mesh, and defect levels often inflate such a cell's ε∞, which here is 16.2.", "Where a cell's gap on that mesh is over 0.25 eV, ε∞ is 15.4, 14.4.", "HSE06's highest filled and lowest empty levels at Γ, which may be a defect's, lie 0.98, 0.97, 0.66, 0.83 eV apart in the cells. It puts the six levels on each side of the gap 0.30 eV further apart, on average, than r²SCAN does.", "The cells' own indices are 4.263, 4.147, 4.522, 4.424, and those cells' mean density is 5.469 g/cm³.", "These cells' mean spectrum absorbs at the index's wavelength (α is about 10,000 cm⁻¹), so that figure is the real part."]}, "run_times": ["melt and quench on a learned NEP in LAMMPS, and an anneal on PET-MAD-S 1.6, 6 runs (100 atoms): 1,093 to 1,481 s each on 4 vCPUs (AMD EPYC).", "r²SCAN+rVV10 relaxation in VASP, 6 runs (100 atoms): 338 to 1,793 s each on 16 vCPUs (AMD EPYC, Intel Xeon).", "r²SCAN response to a field in VASP, 3 runs (100 atoms): 1,926 to 4,438 s each on 16 vCPUs (AMD EPYC, Intel Xeon).", "r²SCAN+rVV10 force constants in VASP, 3 runs (100 atoms): 578 to 994 s each on 16 vCPUs (AMD EPYC, Intel Xeon).", "r²SCAN+rVV10 elastic constants in VASP, 6 runs (100 atoms): 1,130 to 1,704 s each on 16 vCPUs (AMD EPYC, Intel Xeon).", "HSE06 levels in VASP, 4 runs (100 atoms): 217 to 339 s each on 16 vCPUs (AMD EPYC, Intel Xeon).", "r²SCAN optical spectrum in VASP, 4 runs (100 atoms): 605 to 913 s each on 16 vCPUs (AMD EPYC, Intel Xeon).", "r²SCAN response to a field in VASP, with no result: 8,689 s on 16 vCPUs (Intel Xeon)."]}